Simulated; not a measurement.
{"formula": "La4CoRh", "space_group": "C2/m", "property": "Bader charges", "method": {"name": "r²SCAN, with Bader's analysis of the density", "program": "our DFT code", "known_error": "In our tests on over 100 crystals, our DFT code's and VASP's mean charges of an element differed by 0.01 e in the median, and by about 0.3 e at most, in perchlorates, where our DFT code's match a calculation with all the electrons."}, "notes": ["Sites are numbered by element in the order of the structure's list, and are given only where an element's atoms differ by 0.05 e or more.", "A Bader charge is not an oxidation state: in a salt it's usually smaller, and in an alloy it also counts how the atoms share the space.", "Our own script averages the atoms' charges, and gives any maximum of the density on a bond between two like atoms of a non-metal or metalloid to those atoms.", "The remaining notes are on the crystal's structure and ground state.", "r²SCAN puts the magnetic metals Cr, Fe and Co too low in energy beside many of their compounds, so one that has been made can seem unstable, most of all where that element is among its competing phases."], "caution": "Some of these results are doubtful; see the notes after them.", "structure": {"cell": {"a": 12.442, "b": 4.2, "c": 7.253, "beta": 101.31}, "sites": [["La", "4i", 0.1203, 0, 0.3639], ["La", "4i", 0.3816, 0, 0.1177], ["Co", "2a", 0, 0, 0], ["Rh", "2d", 0, 0.5, 0.5]], "relaxed_in": "r²SCAN", "starting_structure": "a calculated one from the Alexandria database"}, "values": {"mean_charges_e": null}, "ground_state": {"method": "r²SCAN", "program": "our DFT code", "energy_above_hull_meV_per_atom": 62, "magnetic_order": "ferromagnetic"}, "notes_on_the_results": {"notes": ["A run for this analysis departs from the ground state's: a moment differs by 0.59 μB. So one of the two isn't converged, or they are in different states. For that reason its figures, which follow, don't count as the crystal's values.", "Bader charges, in e, as each element's mean: La +0.86, Co −1.63 and Rh −1.83.", "Where an element's atoms differ, their charges by site are: La1 +0.89 and La2 +0.83.", "The atoms' regions have mean volumes, in Å³, of: La 31.9, Co 26.2 and Rh 32.0.", "The remaining notes are on the crystal's structure and ground state.", "DFT often gives a metal weak moments that the real one lacks, so this one's may not be real."]}, "run_times": {"this_property": ["Our DFT code, r²SCAN single point with Bader charges, 2 runs (6 atoms, 560 k-points, spin-polarised): 79 to 82 s each on 16 vCPUs."]}}